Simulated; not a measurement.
{"formula": "CuInTiSe3", "space_group": "P2_1/m", "property": "Bader charges", "method": {"name": "r²SCAN, with Bader's analysis of the density", "program": "our DFT code", "known_error": "In our tests on over 100 crystals, our DFT code's and VASP's mean charges of an element differed by 0.01 e in the median, and by about 0.3 e at most, in perchlorates, where our DFT code's match a calculation with all the electrons."}, "notes": ["Sites are numbered by element in the order of the structure's list, and are given only where an element's atoms differ by 0.05 e or more.", "A Bader charge is not an oxidation state: in a salt it's usually smaller, and in an alloy it also counts how the atoms share the space.", "Our own script averages the atoms' charges, and gives any maximum of the density on a bond between two like atoms of a non-metal or metalloid to those atoms.", "Electrons between the atoms, as in an electride, count as an atom's unless the density has a maximum there.", "The remaining notes are on the crystal's structure and ground state.", "r²SCAN puts Cu's and Ag's filled d levels too high, so such a compound's gap is typically 0.6 to 1.1 eV too narrow, and can close."], "structure": {"cell": {"a": 8.311, "b": 3.734, "c": 9.339, "beta": 111.21}, "sites": [["Cu", "2e", 0.0787, 0.25, 0.101], ["In", "2e", 0.2413, 0.25, 0.7532], ["Ti", "2e", 0.6966, 0.25, 0.668], ["Se", "2e", 0.1033, 0.25, 0.364], ["Se", "2e", 0.5367, 0.25, 0.3645], ["Se", "2e", 0.7611, 0.25, 0.9497]], "relaxed_in": "r²SCAN", "starting_structure": "a calculated one from the Alexandria database"}, "values": {"mean_charges_e": {"Cu": 0.34, "In": 0.72, "Ti": 1.69, "Se": -0.91}, "charges_of_unlike_sites_e": {"Se1": -0.94, "Se2": -0.99, "Se3": -0.81}, "mean_basin_volumes_Å3": {"Cu": 12.9, "In": 27.1, "Ti": 9.9, "Se": 28.4}}, "ground_state": {"method": "r²SCAN", "program": "our DFT code", "energy_above_hull_meV_per_atom": 70, "magnetic_order": "none"}, "run_times": {"this_property": ["Our DFT code, r²SCAN single point with Bader charges (12 atoms, 330 k-points): 28 s on 16 vCPUs (AMD EPYC)."]}}